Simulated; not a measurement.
{"property": "hyperfine couplings of a paramagnetic defect, as ESR and ENDOR would see them", "host": "monoclinic HfO₂", "formula": "HfO2", "defect": "Sn on a site of Hf next to Y on a site of Hf", "symbol": "Sn_Hf–Y_Hf", "charge": 0, "spin_S": "1/2", "method": "Every coupling is calculated by DFT, and not measured, in the plane-wave PAW program VASP 6.6.1 (a patched build), with the tensors as in Szász, Hornos, Marsman and Gali (Phys. Rev. B 88, 075202). Each is under its method's name: the screened hybrid HSE06; DD-PBE0, an unscreened hybrid with a share of 1/ε∞ = 0.22 of exact exchange (with ε∞ from r²SCAN in our DFT code); the meta-GGA r²SCAN; or the GGA PBEsol. With less exact exchange a trapped carrier tends to spread further. The cell has 144 sites, on r²SCAN's lattice from our DFT code, with the Γ point alone, a cutoff of 400 eV and the PAW files Hf_sv, O, Sn_d_GW and Y_sv. The starting structure and the spin came from an earlier search over sites, shapes and spins, in r²SCAN and HSE06 in our DFT code. HSE06 relaxed it at that spin, aiming at forces under 0.05 eV/Å. Each method was then made self-consistent at that one structure and spin, from HSE06's orbitals. The contact term includes VASP's perturbative term for the core's polarisation at O, which VASP finds with a GGA's potential in every method. It leaves out the frozen core's polarisation at Hf, Sn and Y. No quadrupole coupling is given for Hf, as the field gradient there depends too much on the PAW file or on spin–orbit coupling. The calculation is scalar-relativistic, with no spin–orbit coupling, and so has no g shift and no orbital term. It has no vibrations either. Nuclear spins, moments and abundances are from EasySpin's table, after Stone (IAEA INDC(NDS)-0658 and 0650).", "lab_check": "For nuclei other than transition-metal guests' own, the method passed its check against 73 measured couplings of 45 centres: HSE06's median error in a coupling's size was 7%, with 65 within 30%. DD-PBE0's was 7%, r²SCAN's 10% and PBEsol's 19%. HSE06's median error in 16 measured quadrupole couplings' sizes was 8%, and 58 of 71 centres had the point group of their source's model. Signs weren't checked, and many of the measured values were read from abstracts or from others' tables. Another 8 measured centres have no finished calculation.", "known_error": "In tests in HSE06 on a few centres, the largest coupling of the atom with the most spin changed by up to 7% in a cell twice as large (5 centres, in SiC, AlN, Si₃N₄ and HfO₂), by up to 3% with a higher cutoff and finer grids (9 centres), and by under 1% when relaxed further (10). In the first two of those tests, weaker couplings changed by up to 11% and 6%. All of those were at the Γ point. For five more centres in smaller cells of InGaZnO₄, In₂O₃ and ZnO, three of them at a mean-value point, the higher cutoff and finer grids changed none by over 4%. In narrower gaps the spin reaches further, and the errors are larger: for Se⁺ in Si, in PBEsol, 512 sites on a mesh changed the nearest Si's coupling by about 20%, and a weaker one by over a factor of two. Each PAW file was tested on a few small radicals or free ions, against all-electron X2C in PySCF in the same functional, with the coupling's operator by our own code. Each isotope below has VASP's error in a for the worst test with s-like spin, and for the worst with pure p or d spin, whose a comes from polarisation alone, where there was such a test. Those errors are percentages of the all-electron HSE06 value, and a positive one lies on the side away from zero. With p or d spin, much of r²SCAN's and PBEsol's difference from HSE06 in a is this error in the core's treatment, so b and the atoms' spins compare the functionals more fairly. The field gradients weren't tested in that way. Quadrupole couplings of B, Zn, Ga, Ge and In may be somewhat off. Searching 61 defects again, with three times the random moves, found a lower state at 7 of their 183 stable charges (4%).", "definitions": "Couplings are for H = S·A·I, with the state's whole spin S, and include the sign of the isotope's magnetic moment. The isotropic part a is the contact term. The axial part b is half of the dipolar principal value of largest size, so an axial tensor has a + 2b along its axis and a − b across it. At g = 2, 28.0 MHz splits a line by 1 mT. Vzz is the electric field gradient's principal value of largest size, and η is |Vxx − Vyy|/|Vzz|. In the methods other than HSE06, b and Vzz are from the principal values whose axes lie nearest to HSE06's. An atom's spin is the net spin, in electrons, of all the space that is nearer to it than to any other atom, so a vacancy's is shared among its neighbours. The parts by angular momentum are those within its PAW sphere, which misses much of a diffuse orbital and can take in some of a neighbour's. Places are in Å from the defect's middle. They and the axes are in the Cartesian frame of the primitive cell below. A small v is a vacancy.", "structure_in_HSE06": {"in_words": "One Y lies on a 7-fold site of Hf, with 7 O at 2.15 to 2.39 Å. One Sn lies on a 7-fold site of Hf, with 6 O at 2.00 to 2.13 Å. Those two atoms are 3.95 Å apart.", "atoms_as_element_x_y_z_spin": ["Y 1.41 1.35 -0.30 0.01", "Sn -1.41 -1.35 0.30 -0.01", "O 0.36 -2.27 0.43 0.00", "O -0.66 0.23 -0.70 0.36", "O -0.63 -0.52 2.03 0.00", "O -2.11 -2.54 -1.26 0.00", "O -2.51 -2.77 1.35 0.00", "O -2.97 -0.11 1.05 0.00", "O 0.24 2.98 0.46 0.00", "O 2.18 -0.15 1.18 0.00", "O 0.68 2.07 -2.28 0.00", "O 3.07 2.55 -1.34 0.00", "O 2.60 -0.22 -1.54 0.00", "O 2.63 2.48 1.37 0.00", "O -2.66 0.03 -1.67 0.59"]}, "spin_on_all_atoms_by_element": {"HSE06": {"Hf": -0.03, "O": 1.02, "Sn": -0.01, "Y": 0.01}, "DD-PBE0": {"Hf": -0.02, "O": 1.02, "Sn": -0.01, "Y": 0.01}, "r²SCAN": {"Hf": -0.02, "O": 1.02, "Sn": -0.01, "Y": 0.01}, "PBEsol": {"Hf": -0.02, "O": 1.01, "Sn": 0.0, "Y": 0.01}}, "isotopes": {"¹¹⁹Sn": {"I": "1/2", "γ/2π_MHz/T": -15.966, "natural_abundance_percent": 8.59, "tests_on_radicals": {"with s-like spin": {"all_electron_a_in_HSE06_MHz": -4108, "VASP's_error_percent": {"HSE06": -2, "r²SCAN": -3, "PBEsol": 4}}, "with pure p spin": {"all_electron_a_in_HSE06_MHz": -1134, "VASP's_error_percent": {"HSE06": -9, "r²SCAN": -22, "PBEsol": 8}}, "VASP's_error_in_b_in_HSE06_percent": 0}}, "⁸⁹Y": {"I": "1/2", "γ/2π_MHz/T": -2.095, "natural_abundance_percent": 100.0, "tests_on_radicals": {"with pure d spin": "none", "with s-like spin": {"all_electron_a_in_HSE06_MHz": -782, "VASP's_error_percent": {"HSE06": 3, "r²SCAN": 4, "PBEsol": 3}}, "VASP's_error_in_b_in_HSE06_percent": 8}}, "¹⁷O": {"I": "5/2", "γ/2π_MHz/T": -5.774, "Q_barn": -0.0256, "natural_abundance_percent": 0.038, "tests_on_radicals": {"with s-like spin": {"all_electron_a_in_HSE06_MHz": -275, "VASP's_error_percent": {"HSE06": 3, "r²SCAN": 15, "PBEsol": 6}}, "with pure p spin": {"all_electron_a_in_HSE06_MHz": -58.8, "VASP's_error_percent": {"HSE06": 5, "r²SCAN": 69, "PBEsol": 19}}, "VASP's_error_in_b_in_HSE06_percent": 2}}, "¹⁷⁷Hf": {"I": "7/2", "γ/2π_MHz/T": 1.728, "Q_barn": 3.37, "natural_abundance_percent": 18.6, "tests_on_radicals": {"with pure d spin": "none", "with s-like spin": {"all_electron_a_in_HSE06_MHz": 511, "VASP's_error_percent": {"HSE06": 10, "r²SCAN": 10, "PBEsol": 12}}, "VASP's_error_in_b_in_HSE06_percent": -7}}}, "about_the_shells": "No symmetry was imposed on the runs. The approximate point group has those of the crystal's operations that keep the nearby atoms within 0.07 Å (0.2 Å in a flexible network, if its bonds match), and the main spins and their couplings within 15%, in HSE06 or on a mesh if one was run. Spins and tensors are averaged over it, since the supercell and its k-point often have less symmetry than the defect. Where they split like nuclei by more than that, the group found is too low. A shell is the nuclei of one element that lie about as far from the defect's middle and whose principal values match within about 5% of the largest, by symmetry or by chance. Its values are their mean, and its place, neighbours and axis are those of one of them. Only the defect's own atoms, those with the most spin and the most strongly coupled are given, and none that lies nearly as close to the defect's image in the next cell. The values are for one frozen structure, whose spin can be gathered on fewer atoms than ESR finds. A real centre that hops or tunnels between like distortions shows their average, and one on another of the host's sites may differ.", "approximate_point_group": "C1", "shells": [{"nucleus": "¹¹⁹Sn", "count": 1, "role": "the defect's own", "place_Å": "-1.41 -1.35 0.30", "from_the_nearest_atom_with_the_most_spin_Å": 2.71, "neighbours": "6 O at 2.00 to 2.13 Å", "spin_on_each_atom": {"HSE06": -0.007, "DD-PBE0": -0.006, "r²SCAN": -0.006, "PBEsol": -0.004}, "spin_in_its_sphere_in_HSE06": {"s": -0.003, "p": -0.005, "d": -0.002}, "isotropic_a_MHz": {"HSE06": 98.8, "DD-PBE0": 94.1, "r²SCAN": 83.7, "PBEsol": 79.2}, "axial_b_MHz": {"HSE06": 6.04, "DD-PBE0": 5.66, "r²SCAN": 4.67, "PBEsol": 3.03}, "principal_values_in_HSE06_MHz": [111, 93.9, 91.6], "axis_of_b_in_HSE06": "0.09 -0.63 0.77"}, {"nucleus": "⁸⁹Y", "count": 1, "role": "the defect's own", "place_Å": "1.41 1.35 -0.30", "from_the_nearest_atom_with_the_most_spin_Å": 4.5, "neighbours": "7 O at 2.15 to 2.39 Å", "spin_on_each_atom": {"HSE06": 0.009, "DD-PBE0": 0.009, "r²SCAN": 0.008, "PBEsol": 0.009}, "spin_in_its_sphere_in_HSE06": {"s": 0.002, "p": 0.011, "d": 0.005, "f": 0.002}, "isotropic_a_MHz": {"HSE06": -10.8, "DD-PBE0": -10.9, "r²SCAN": -11.3, "PBEsol": -8.64}, "axial_b_MHz": {"HSE06": -2.6, "DD-PBE0": -2.65, "r²SCAN": -2.93, "PBEsol": -2.93}, "principal_values_in_HSE06_MHz": [-16.0, -8.28, -8.22], "axis_of_b_in_HSE06": "0.84 0.53 0.14"}, {"nucleus": "¹⁷O", "count": 1, "role": "the one with the most spin in HSE06", "place_Å": "-2.66 0.03 -1.67", "neighbours": "3 Hf at 2.16 to 2.20 Å and 1 O at 2.23 Å", "spin_on_each_atom": {"HSE06": 0.594, "DD-PBE0": 0.584, "r²SCAN": 0.543, "PBEsol": 0.469}, "spin_in_its_sphere_in_HSE06": {"s": 0.011, "p": 0.505}, "isotropic_a_MHz": {"HSE06": -57.1, "DD-PBE0": -53.9, "r²SCAN": -84.4, "PBEsol": -33.6}, "core's_part_of_a_in_HSE06_MHz": 81.6, "axial_b_MHz": {"HSE06": -95.2, "DD-PBE0": -93.8, "r²SCAN": -87.6, "PBEsol": -73.5}, "principal_values_in_HSE06_MHz": [-248, 38.4, 37.8], "axis_of_b_in_HSE06": "0.79 -0.19 0.58", "quadrupole_coupling_eQVzz/h_MHz": {"HSE06": -9.78, "DD-PBE0": -9.6, "r²SCAN": -8.63, "PBEsol": -6.93}, "η_in_HSE06": 0.13}, {"nucleus": "¹⁷O", "count": 1, "place_Å": "-0.66 0.23 -0.70", "from_the_nearest_atom_with_the_most_spin_Å": 2.23, "neighbours": "1 Sn at 2.01 Å, 1 Hf at 2.10 Å, 1 O at 2.23 Å and 1 Y at 2.39 Å", "spin_on_each_atom": {"HSE06": 0.357, "DD-PBE0": 0.358, "r²SCAN": 0.347, "PBEsol": 0.329}, "spin_in_its_sphere_in_HSE06": {"s": 0.008, "p": 0.307}, "isotropic_a_MHz": {"HSE06": -41.9, "DD-PBE0": -39.4, "r²SCAN": -56.2, "PBEsol": -26.8}, "core's_part_of_a_in_HSE06_MHz": 50.0, "axial_b_MHz": {"HSE06": -58.2, "DD-PBE0": -58.2, "r²SCAN": -56.0, "PBEsol": -50.8}, "principal_values_in_HSE06_MHz": [-158, 16.6, 16.0], "axis_of_b_in_HSE06": "0.93 0.07 0.36", "quadrupole_coupling_eQVzz/h_MHz": {"HSE06": 6.48, "DD-PBE0": 6.45, "r²SCAN": 6.06, "PBEsol": 5.83}, "η_in_HSE06": 0.73}, {"nucleus": "¹⁷⁷Hf", "count": 1, "place_Å": "-0.99 1.01 -2.62", "from_the_nearest_atom_with_the_most_spin_Å": 2.16, "neighbours": "7 O at 2.00 to 2.32 Å", "spin_on_each_atom": {"HSE06": -0.015, "DD-PBE0": -0.015, "r²SCAN": -0.013, "PBEsol": -0.01}, "spin_in_its_sphere_in_HSE06": {"s": -0.001, "p": -0.001, "d": -0.015}, "isotropic_a_MHz": {"HSE06": -24.7, "DD-PBE0": -23.6, "r²SCAN": -20.3, "PBEsol": -14.8}, "axial_b_MHz": {"HSE06": 1.03, "DD-PBE0": 1.04, "r²SCAN": 1.12, "PBEsol": 1.37}, "principal_values_in_HSE06_MHz": [-26.5, -25.0, -22.6], "axis_of_b_in_HSE06": "0.32 0.56 0.76"}, {"nucleus": "¹⁷O", "count": 1, "place_Å": "-4.91 -0.51 -3.20", "from_the_nearest_atom_with_the_most_spin_Å": 2.77, "neighbours": "3 Hf at 2.04 to 2.13 Å", "spin_on_each_atom": {"HSE06": 0.022, "DD-PBE0": 0.023, "r²SCAN": 0.029, "PBEsol": 0.035}, "spin_in_its_sphere_in_HSE06": {"s": 0.001, "p": 0.02}, "isotropic_a_MHz": {"HSE06": -3.74, "DD-PBE0": -3.53, "r²SCAN": -4.96, "PBEsol": -2.05}, "core's_part_of_a_in_HSE06_MHz": 3.25, "axial_b_MHz": {"HSE06": -4.09, "DD-PBE0": -4.2, "r²SCAN": -5.2, "PBEsol": -5.77}, "principal_values_in_HSE06_MHz": [-11.9, 0.43, 0.28], "axis_of_b_in_HSE06": "0.76 0.41 0.50", "quadrupole_coupling_eQVzz/h_MHz": {"HSE06": 0.8, "DD-PBE0": 0.76, "r²SCAN": 0.62, "PBEsol": 0.65}, "η_in_HSE06": 0.71}, {"nucleus": "¹⁷⁷Hf", "count": 1, "place_Å": "-3.63 1.45 -0.30", "from_the_nearest_atom_with_the_most_spin_Å": 2.2, "neighbours": "7 O at 2.03 to 2.20 Å", "spin_on_each_atom": {"HSE06": -0.006, "DD-PBE0": -0.006, "r²SCAN": -0.006, "PBEsol": -0.005}, "spin_in_its_sphere_in_HSE06": {"p": -0.001, "d": -0.005}, "isotropic_a_MHz": {"HSE06": -10.3, "DD-PBE0": -9.98, "r²SCAN": -10.4, "PBEsol": -8.62}, "axial_b_MHz": {"HSE06": -0.51, "DD-PBE0": -0.49, "r²SCAN": -0.5, "PBEsol": -0.37}, "principal_values_in_HSE06_MHz": [-11.3, -10.1, -9.47], "axis_of_b_in_HSE06": "-0.47 0.70 0.53"}, {"nucleus": "¹⁷O", "count": 1, "place_Å": "-4.40 2.09 -2.18", "from_the_nearest_atom_with_the_most_spin_Å": 2.74, "neighbours": "3 Hf at 2.05 to 2.13 Å", "spin_on_each_atom": {"HSE06": 0.021, "DD-PBE0": 0.022, "r²SCAN": 0.031, "PBEsol": 0.039}, "spin_in_its_sphere_in_HSE06": {"s": 0.001, "p": 0.019}, "isotropic_a_MHz": {"HSE06": -3.12, "DD-PBE0": -2.97, "r²SCAN": -4.75, "PBEsol": -2.37}, "core's_part_of_a_in_HSE06_MHz": 3.18, "axial_b_MHz": {"HSE06": -4.01, "DD-PBE0": -4.15, "r²SCAN": -5.45, "PBEsol": -6.26}, "principal_values_in_HSE06_MHz": [-11.1, 0.92, 0.87], "axis_of_b_in_HSE06": "-0.66 0.75 -0.05", "quadrupole_coupling_eQVzz/h_MHz": {"HSE06": -0.64, "DD-PBE0": -0.6, "r²SCAN": -0.45, "PBEsol": -0.41}, "η_in_HSE06": 0.98}], "agreement_between_methods": {"about": "Each is against HSE06. The overlap is 1 − Σ|s − s′|/Σ(|s| + |s′|) over all atoms, and is 1 where their spins are the same. The counts and the mean are over the shells above that have a principal value of 5 MHz or more in HSE06, and the mean is of the changes' sizes, in the principal value whose axis lies nearest to that of HSE06's largest. DD-PBE0 has nearly HSE06's share of exact exchange in this host, so their agreement is little test.", "DD-PBE0": {"overlap_of_the_atoms'_spins": 0.99, "shells_with_the_same_sign_of_a": "8 of 8", "same_strongest_shell": true, "mean_change_in_the_largest_principal_value_percent": 2}, "r²SCAN": {"overlap_of_the_atoms'_spins": 0.94, "shells_with_the_same_sign_of_a": "8 of 8", "same_strongest_shell": true, "mean_change_in_the_largest_principal_value_percent": 15}, "PBEsol": {"overlap_of_the_atoms'_spins": 0.85, "shells_with_the_same_sign_of_a": "8 of 8", "same_strongest_shell": true, "mean_change_in_the_largest_principal_value_percent": 22}}, "host_crystal": {"space_group": "P2_1/c", "primitive_cell_Å": ["5.1136 0.0000 -0.0068", "0.0000 5.1816 0.0000", "-0.8647 0.0000 5.2237"], "supercell_matrix": [[-1, 2, -1], [1, 2, 1], [2, -1, -1]], "nearest_image_Å": 12.4}, "run_times": ["a rough start in PBEsol or PBEsol+U, an HSE06 relaxation, and the couplings in HSE06 and then in the three other methods, in VASP (144 atoms): 7,759 s on 16 vCPUs (AMD EPYC)."]}